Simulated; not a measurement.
{"formula": "MnSbS2", "space_group": "R-3m", "property": "electric field gradients and quadrupole couplings", "method": {"name": "r²SCAN", "program": "dft", "known_error": "In our tests on 74 crystals, none a known magnet or with a U, 83 quadrupole couplings lay typically 10% from the measured ones, but small ones can be far off, and in four salts with nearly degenerate d orbitals Fe's Mössbauer splittings were mostly 1.6 to 3 times too large."}, "notes": ["The gradients are for atoms at rest. Vzz is the tensor's principal value of largest size. A coupling is the size of eQVzz/h, for the isotope's tabulated quadrupole moment Q (Stone, IAEA, INDC(NDS)-0833, 2021).", "Spin–orbit coupling is left out, which can move the gradients at and beside Sb. In our tests it moved some heavy elements' by next to nothing, and Bi's in Bi₂Se₃ by over half.", "The gradients are those of the magnetic state, whose order, uneven filling of the orbitals or slight distortion can give a site a gradient or an asymmetry that the structure's symmetry forbids. Where it makes a site's atoms differ, the largest is given. An NQR line leaves out the hyperfine field of that order, which would split it.", "The remaining notes are on the crystal's structure and ground state.", "Without a U, r²SCAN can turn an insulating sulfide or selenide with moments into a metal, as r²SCAN did GaV₄S₈ in our tests, though most such metals had no gap in HSE06 either.", "r²SCAN can give a metal moments that are too large, or that the real one lacks, and can choose the wrong order."], "caution": "Some of these results are doubtful; see the notes after them.", "structure": {"cell": {"a": 3.503, "c": 24.198}, "sites": [["Mn", "3a", 0, 0, 0], ["Sb", "3b", 0, 0, 0.5], ["S", "6c", 0, 0, 0.3889]], "relaxed_in": "r²SCAN", "starting_structure": "a calculated one from the Alexandria database"}, "values": {"sites": {"Mn": {"Vzz_1e21_V_per_m2": -0.41, "asymmetry": 0.0, "isotope": "55Mn", "quadrupole_coupling_size_MHz": 3.23, "highest_NQR_line_MHz": 0.97}, "Sb": {"Vzz_1e21_V_per_m2": 23.4, "asymmetry": 0.0, "Vzz_axis": "along c (towards a neighbouring S)", "isotope": "121Sb", "quadrupole_coupling_size_MHz": 307, "highest_NQR_line_MHz": 92.2}, "S": {"Vzz_1e21_V_per_m2": 5.05, "asymmetry": 0.0, "isotope": "33S", "quadrupole_coupling_size_MHz": 8.48, "highest_NQR_line_MHz": 4.24}}}, "ground_state": {"method": "r²SCAN", "program": "dft", "energy_above_hull_meV_per_atom": 144, "magnetic_order": "ferromagnetic"}, "notes_on_the_results": {"notes": ["By Löwdin's projections, Sb's p orbital along the axis of Vzz holds 0.72 electrons, and the two across it 1.04 each on average. These counts move charge from anions to cations, so they compare only between sites with like neighbours, and to about 0.03 electron. In our tests such counts followed large changes of a gradient, but not always those of about 10%.", "At Mn and S, a coarser mesh of k-points may change the gradient by up to a quarter, or by 0.04 × 10²¹ V/m² where it is small."]}, "run_times": {"this_property": ["r²SCAN single point with electric field gradients, 2 runs (4 atoms, spin-polarised): 31 s (6,125 k-points) and 70 s (16,000 k-points) on 16 vCPUs (AMD EPYC).", "r²SCAN single point (4 atoms, 3,136 k-points, spin-polarised): 28 s on 16 vCPUs (AMD EPYC).", "Together these used 34 vCPU-minutes."]}}